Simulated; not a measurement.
{"formula": "Cd3As2", "space_group": "I4_1/acd", "property": "a calculation that gave no result", "of": "relaxed structure and ground state", "method": {"name": "r²SCAN", "program": "ABINIT 10.8.3", "in_general": "The crystal is relaxed with density functional theory in ABINIT, a plane-wave PAW code, using r²SCAN, a meta-GGA functional, with spin. DFT starts from a learned potential's guess (PET-MAD or PET-OMat) where that lies near the starting structure, and from the starting structure too where the guess goes far. A few collinear magnetic orders are tried wherever a moment survives, and the relaxation keeps the starting symmetry unless such an order lowers it. All this is at 0 K, for perfectly ordered crystals, without zero-point energy, spin–orbit coupling, a Hubbard U or long-range dispersion forces. ABINIT's PAW files are the JTH set, which was made with PBE."}, "notes": ["Its times may leave out other runs that it had begun."], "structure": {"relaxed_in": null, "starting_structure": "a measured one from the Crystallography Open Database", "before_relaxation": {"space_group": "I4_1/acd", "origin_choice": 2, "cell": {"a": 12.633, "c": 25.427}, "sites": [["Cd", "32g", 0.1078, 0.1383, 0.3225], ["Cd", "32g", 0.1188, 0.1061, 0.0625], ["Cd", "32g", 0.1196, 0.1105, 0.6975], ["As", "16d", 0, 0.25, 0.2507], ["As", "16e", 0.2392, 0, 0.25], ["As", "32g", 0.0079, 0.004, 0.6268]]}}, "notes_on_the_results": {"notes": ["It was stopped before it finished."]}, "run_times": {"this_calculation": ["The learned potential PET-MAD, first guess at the structure, which DFT may not use (80 atoms): 16 s on 4 vCPUs (AMD EPYC).", "ABINIT, r²SCAN single point, with its SCF unconverged (80 atoms, 4 k-points, spin-polarised, light settings): 4.6 h on 32 vCPUs (Intel Xeon).", "ABINIT, check of an input that wasn't run, unfinished: 2 s on 16 vCPUs (AMD EPYC).", "ABINIT, r²SCAN single point, unfinished (80 atoms, 4 k-points, spin-polarised, light settings): 8.0 h on 16 vCPUs (AMD EPYC).", "Together these used 275 vCPU-hours."]}}